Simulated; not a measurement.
{"formula": "Sr2ZnMoO6", "space_group": "I4/m", "property": "point defect", "of": {"defect": "Zn on Mo's site"}, "method": {"name": "HSE06 supercell at one k-point, with the atoms held where r²SCAN left them after a search in PBEsol, and corrected for its size", "program": "VASP 6.6.1, with our DFT code for the band gap and the permittivities, and pydefect 0.10.1 for the correction"}, "notes": ["Charges from +2 to −4 were calculated, in a supercell of 60 atoms whose images lie 9.7 Å apart. There, at one mean-value k-point, away from Γ, VASP relaxed 25 defect structures with PBEsol, and then, with r²SCAN, the best at each charge that the defect held. A relaxation stops, often at its first step in the second functional, once it is predicted to gain under 4 meV more in the first or 8 meV in the second, and that gain is counted. One that runs out of steps may have up to 50 meV left. The size correction (after Kumagai and Oba) uses a static permittivity of 30 to 37 by axis.", "Each charge's spin was chosen at a k-point that splits degenerate levels, and in PBEsol unless another came close there, so a higher one may be the true one. This Zn has no valence electron left to give once the defect's charge is −4, so at 0 the further holes are on the host's atoms. Only the nearest neighbours are listed, so longer bonds may be left out.", "In such a compound of Mo, HSE06's gap may be too wide as well as too narrow, and the levels' depths err with it.", "The remaining notes are on the crystal's structure and ground state.", "The gap in r²SCAN is typically 20 to 30% too narrow, by our tests."], "caution": "Some of these results are doubtful; see the notes after them.", "values": {"host_band_gap_eV": 3.64, "stable_charges": null, "transition_levels": [{"charges": "+1/0", "above_valence_band_eV": null, "below_conduction_band_eV": null}, {"charges": "0/-2", "above_valence_band_eV": null, "below_conduction_band_eV": null}, {"charges": "-2/-3", "above_valence_band_eV": 1.65, "below_conduction_band_eV": 1.99}, {"charges": "-3/-4", "above_valence_band_eV": 1.92, "below_conduction_band_eV": 1.73}]}, "structure": {"cell": {"a": 5.562, "c": 8.019}, "sites": [["Sr", "4d", 0, 0.5, 0.25], ["Zn", "2a", 0, 0, 0], ["Mo", "2b", 0, 0, 0.5], ["O", "4e", 0, 0, 0.2607], ["O", "8h", 0.2189, 0.302, 0]], "relaxed_in": "r²SCAN", "starting_structure": "a measured one from the Crystallography Open Database"}, "ground_state": {"method": "r²SCAN", "program": "our DFT code", "energy_above_hull_meV_per_atom": 3, "magnetic_order": "none"}, "notes_on_the_results": {"notes": ["VASP then ran HSE06 on seven of the defect's structures and on the perfect cell, with the atoms held. Those are the states that were stable in r²SCAN or might become so, and the hybrid hasn't tested any other charge. The valence-band top is the perfect cell's highest level, moved by r²SCAN's step from its k-point to the true top, and the gap of 3.6 eV is HSE06's by our DFT code.", "The study in r²SCAN has these doubts. At a charge of +1, but for the move of the valence-band top to HSE06's, holes are bound hardly more deeply than in the perfect crystal, if at all, and may lie on the host. So that charge isn't counted. The closed shell at a charge of 0 came out unstable beside a stable open one, from whose structure it wasn't started. So a lower form or spin of it may have been missed, and its energy and levels aren't settled. Whether a charge more positive than 0 is stable isn't known, since that turns on an energy that this method can't give. The hybrid ran only on its structures, so a level beside a charge of +1 and 0 isn't settled here either.", "As the Fermi level rises through the gap, the defect's charge seems to go from +1 to 0, then −2, then −3, then −4. (+1/0) isn't settled, and came out 0.88 eV above the valence-band top and 2.76 eV below the conduction-band bottom. (0/−2) isn't settled, and came out 1.25 eV above the valence-band top and 2.39 eV below the conduction-band bottom. It takes more than one electron at once (negative U), and there the charge −1 lies 0.27 eV higher. (−2/−3) lies 1.65 eV above the valence-band top and 1.99 eV below the conduction-band bottom. (−3/−4) lies 1.92 eV above the valence-band top and 1.73 eV below the conduction-band bottom.", "Counting from the valence-band top, the study from r²SCAN's energies, in the same gap, has (+1/−1) at 1.12 eV; (−1/−2) at 1.47 eV; (−2/−3) at 2.12 eV; (−3/−4) at 2.35 eV. Not all of that study's levels are settled.", "At a charge of −4, it has 6 O at 2.07 Å, where Mo had 6 O at 1.91 Å. At a charge of −3, with one unpaired electron and 75% of the atoms' spin on four O and one Zn, it has 6 O at 1.99 to 2.10 Å, where Mo had 6 O at 1.91 Å. At a charge of −2, with two unpaired electrons and 72% of the atoms' spin on six O and one Zn, it has 6 O at 2.00 to 2.03 Å, where Mo had 6 O at 1.91 Å. At a charge of 0, it has 5 O at 1.89 to 1.96 Å, where Mo had 6 O at 1.91 Å (of which 1 O is now 2.41 Å away), and lies 0.3 Å off the site, and one O atom has moved 1.4 Å off its site, and two O have formed a bond of 1.46 Å. At a charge of +1, with one unpaired electron and 72% of the atoms' spin on six O, it has 6 O at 1.89 to 2.28 Å, where Mo had 6 O at 1.91 Å, and one O atom has moved 1.3 Å off its site, and two O have formed a bond of 1.45 Å.", "At a charge of +1, HSE06 leaves a force of 1.5 eV/Å, net of any in the perfect cell, on an atom, so that state might gain up to some tenths of an eV by relaxing."], "on_the_method": {"known_error": "This sort of defect wasn't checked systematically, but donors' levels deeper than 0.1 eV were 0.3 eV from measured ones on average, and anion vacancies' 0.5 eV."}}, "run_times": {"this_property": ["Our DFT code, r²SCAN single point (10 atoms, 4×4×4 k-mesh): 12 s on 4 vCPUs (AMD EPYC 7R43).", "Our DFT code, HSE06 single point with band energies (10 atoms, 4×4×4 k-mesh, bands at 4 k-points): 35 s on 16 vCPUs (AMD EPYC).", "Our DFT code, r²SCAN single point with band energies (10 atoms, 6×6×6 k-mesh, bands at 4 k-points): 8 s on 4 vCPUs (AMD EPYC).", "Our DFT code, r²SCAN DFPT Γ-point phonons, permittivity and Born charges with their ground state (10 atoms, 5×5×5 k-mesh, further k-points of its own for the field's response): 21 s on 16 vCPUs (AMD EPYC).", "pydefect, finite-size charge corrections, 41 runs: 1 to 4 s each on 4 vCPUs, summing to 1.7 min.", "Its runs, timed or not, include those on the perfect crystal, and the semilocal search for the defect's structures."]}}